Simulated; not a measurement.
{"formula": "Ba5PbI4", "space_group": "I4/m", "property": "plasma frequency and Fermi velocity", "method": {"name": "r²SCAN+rVV10", "program": "The DFT code and BoltzTraP2 26.3.1", "known_error": "In our tests on 28 metals, its plasma frequencies missed the measured ones by 13% in the median and were mostly too high, most of all in the magnets Fe and FeSn, at 1.7 and 2.6 times the measured."}, "notes": ["BoltzTraP2 interpolated the bands from 181 irreducible k-points. The sums over the Fermi surface are at 300 K, without spin–orbit coupling. The plasma frequency is Drude's, unscreened. All electrons are taken to have one mean free path λ, which isn't calculated. Correlations that make electrons heavier are left out."], "structure": {"cell": {"a": 11.126, "c": 7.003}, "sites": [["Ba", "2a", 0, 0, 0], ["Ba", "8h", 0.2135, 0.3995, 0], ["Pb", "2b", 0, 0, 0.5], ["I", "8h", 0.0951, 0.6937, 0]], "relaxed_in": "r²SCAN+rVV10", "starting_structure": "a calculated one from the Alexandria database"}, "values": {"plasma_frequency_eV": 2.77, "rms_fermi_velocity_1e5_m_per_s": 5.38, "resistivity_times_mean_free_path_1e-16_ohm_m2": 35.6, "lowest_plasma_frequency_eV": 2.57, "highest_plasma_frequency_eV": 3.12, "resistivity_times_mean_free_path_along_best_axis_1e-16_ohm_m2": 28.7, "resistivity_times_mean_free_path_along_worst_axis_1e-16_ohm_m2": 40.5}, "ground_state": {"method": "r²SCAN+rVV10", "program": "dft", "energy_above_hull_meV_per_atom": 0, "magnetic_order": "none"}, "notes_on_the_results": {"notes": ["The plasma frequency is 2.57 eV in the ab plane and 3.12 along c, with a root mean square of 2.77. On their own k-mesh, these sums have 0.44 states per eV and atom at the Fermi level.", "The resistivity times λ is 40.5 × 10⁻¹⁶ Ω m² in the ab plane and 28.7 along c, with a harmonic mean of 35.6."]}, "run_times": {"this_property": ["r²SCAN+rVV10 single point with band energies, 5 runs (10 atoms, 108 k-points): from 6 s (bands at 31 k-points) to 40 s (bands at 320 k-points) on 16 vCPUs, summing to 92 s.", "BoltzTraP2, band interpolation and Boltzmann transport, 3 runs (10 atoms, 5 bands): from 3 s (31 irreducible k-points) to 4 s (181 irreducible k-points) on 4 vCPUs (AMD EPYC), summing to 11 s.", "Together these used 25 vCPU-minutes."]}}